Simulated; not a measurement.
{"formula": "Cs3Sc3NpS8", "space_group": "R-3m", "property": "band gap", "method": {"name": "HSE06, without phonons or spin–orbit coupling", "program": "dft", "known_error": "We have no test on such magnets, and in our tests on four magnetic dioxides of actinides HSE06 missed the measured gap by 0.3 eV on average."}, "notes": ["Whether the gap is direct is judged in the zone of the magnetic cell, which is twice as large as the crystal's primitive cell and folds its bands.", "Spin–orbit coupling, which is left out, splits a partly filled f shell, and may change this gap markedly.", "The remaining notes are on the crystal's structure and ground state.", "A partly filled 5f shell has several states in r²SCAN, and a calculation can end in one that is up to 0.1 eV per atom above the lowest, with another gap and another ranking of the magnetic orders.", "The ground state's moments on neptunium are the spins alone, without the orbital moments that spin–orbit coupling brings. The real moments on neptunium, and their order, may be quite different, or they may vanish.", "r²SCAN puts the filled 5f levels of neptunium too high and the empty ones too low, so the real gap may be much wider than r²SCAN's.", "r²SCAN+rVV10 can choose the wrong magnetic order, or give one to a crystal that really has none."], "structure": {"cell": {"a": 7.679, "c": 24.265}, "sites": [["Cs", "9d", 0.5, 0, 0.5], ["Sc", "9e", 0.5, 0, 0], ["Np", "3a", 0, 0, 0], ["S", "6c", 0, 0, 0.2762], ["S", "18h", 0.162, 0.838, 0.6075]], "relaxed_in": "r²SCAN+rVV10", "starting_structure": "a calculated one from the Alexandria database"}, "values": {"band_gap_eV": 2.81, "gap_type": "indirect", "least_direct_gap_eV": 2.86, "band_gap_with_spin_orbit_eV": null}, "ground_state": {"method": "r²SCAN+rVV10", "program": "dft", "energy_above_hull_meV_per_atom": 5, "band_gap_eV": 1.04, "band_gap_with_spin_orbit_eV": 1.27, "magnetic_order": "antiferromagnetic"}, "notes_on_the_results": {"notes": ["HSE06 with spin–orbit coupling isn't set up here for magnets. The change that the coupling makes in r²SCAN+rVV10 would leave a gap of 3.04 eV, but what it does to this partly filled shell there needn't hold in HSE06."]}, "run_times": {"this_property": ["HSE06 single point with band energies, 2 runs (30 atoms, 15 k-points, bands at 6 k-points, spin-polarised): 13 to 20 min each on 32 vCPUs.", "PBEsol+U single point, 2 runs (30 atoms, 4 k-points, spin-polarised): 33 to 88 s each on 4 vCPUs (Intel Xeon).", "PBEsol+U search for the lowest filling of the orbitals (30 atoms, 4 k-points, spin-polarised, light settings): 2.2 min on 4 vCPUs (Intel Xeon).", "Together these used 18 vCPU-hours."]}}